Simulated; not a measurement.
{"formula": "CsSb", "space_group": "P2_12_12_1", "property": "large polarons", "method": {"name": "r²SCAN+rVV10, by Fröhlich's model and Feynman's solution of it, from the band masses, the Born charges and the vibrations at Γ, with the response to a field in r²SCAN", "program": "dft", "known_error": "In our tests on six simple semiconductors and halides, the electrons' coupling lay within 20% of the value that follows from measurements in five (listed by Devreese, arXiv:cond-mat/0004497) and was half of it in CuCl (whose measured phonon we took from memory), and holes, edges of d or f bands and compounds of Pb, Bi or Po weren't tested."}, "notes": ["Spin–orbit coupling is left out. Where an edge is made of the levels of Sb, other than s levels, it can change that carrier's mass severalfold, and the other values change with the mass.", "Masses are in electron masses, at the polar phonons' energy from each band edge, and α is the Fröhlich coupling. The model leaves out short-range forces, which can trap a carrier whatever its α.", "The remaining notes are on the crystal's structure and ground state.", "Without spin–orbit coupling, a narrow gap in r²SCAN+rVV10 of a compound of Sb, Te, Hg or Tl can be too wide as well as too narrow."], "caution": "Some of these results are doubtful; see the notes after them.", "structure": {"cell": {"a": 7.356, "b": 7.591, "c": 13.254}, "sites": [["Cs", "4a", 0.0921, 0.106, 0.4154], ["Cs", "4a", 0.1757, 0.3264, 0.7782], ["Sb", "4a", 0.091, 0.564, 0.528], ["Sb", "4a", 0.1783, 0.1744, 0.1159]], "relaxed_in": "r²SCAN+rVV10", "starting_structure": "a measured one from the Crystallography Open Database"}, "values": {"electron_frohlich_coupling": null, "electron_polaron_binding_meV": null, "electron_polaron_mass_m_e": null, "hole_frohlich_coupling": null, "hole_polaron_binding_meV": null, "hole_polaron_mass_m_e": null, "mean_longitudinal_polar_phonon_meV": null}, "ground_state": {"method": "r²SCAN+rVV10", "program": "dft", "energy_above_hull_meV_per_atom": 0, "magnetic_order": "none"}, "notes_on_the_results": {"notes": ["A polar vibration is so soft that the coupling depends on small errors in the forces. The lowest polar one lies at 20 cm⁻¹, and its kinetic energy is 54% Sb and 46% Cs. Adding (2.5 meV)² to the square of each vibration's energy changes the coupling by more than our limit of 8%.", "ε∞ is 6.86 and ε₀ is 9.89, and 1/ε∞ − 1/ε₀, as a mean over directions, is 0.0477. The longitudinal polar modes that screen most lie between 5 and 12 meV. Of all this, only ε∞ counts as a value.", "Electrons, at Γ: the conductivity mass is 0.45, and α uses ⟨√m⟩² = 0.50. Summed over the polar modes, α is 1.39, and with a mean phonon of 9 meV the length √(ħ/2mω) is 28.9 Å. The polaron is bound by 12.9 meV, and its mass is 0.59. By direction and band, the masses run from about 0.25 to 1.0 or more, so one mass stands for them only roughly. None of these numbers for the electrons counts as a value, since they rest on that soft vibration.", "Holes, at Γ: the conductivity mass is 1.2, and α uses ⟨√m⟩² = 1.7. Summed over the polar modes, α is 2.71, and with a mean phonon of 9 meV the length √(ħ/2mω) is 15.5 Å. The polaron is bound by 26.1 meV, and its mass is 4.8. With the band's anisotropy, the coupling is taken to add to the polaron's mass as α = 5.01 would in a round band. By direction and band, the masses run from about 0.36 to 6.9 or more, so one mass stands for them only roughly. None of these numbers for the holes counts as a value, since they rest on that soft vibration.", "The lowest vibration at Γ, at 20 cm⁻¹, is too near zero to tell whether the crystal would distort.", "With so narrow a calculated gap, ε∞ and a light band's mass can be far off, and the polarons' values with them."]}, "run_times": {"this_property": ["r²SCAN+rVV10 finite-difference Γ-point phonons with their ground state (16 atoms, 36 k-points): 6.0 min on 16 vCPUs (Intel Xeon).", "r²SCAN DFPT permittivity and Born charges with their ground state (16 atoms, 36 k-points, 144-point k-mesh for the density and further k-points of its own for the field's response): 6.0 min on 16 vCPUs (Intel Xeon).", "r²SCAN+rVV10 single point with band energies (16 atoms, 36 k-points, bands at 56 k-points): 54 s on 16 vCPUs (Intel Xeon).", "Together these used 3.4 vCPU-hours."]}}